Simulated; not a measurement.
{"material": "HfO2 with Ce on 25% of the cation sites, stress-free", "series": ["HfO2 with 8 X on cation sites, in a cell of 32 formula units, stress-free: the element X changes", "HfO2 with n Ce on cation sites, in a cell of 32 formula units, stress-free: the number n changes", "Fluorite oxides with 8 Ce on cation sites, in a cell of 32 formula units, stress-free: the host changes"], "method": "Plane-wave PAW DFT in our DFT code, with static nuclei, in a neutral periodic cell of 32 formula units, Hf24Ce8O64. Structures were searched with the learned potential PET-MAD, which also proposed the steps, and relaxed on r²SCAN+rVV10's forces at the k-point (¼, ¼, ¼). Values in r²SCAN, PBEsol and LDA are each relaxed again in that functional, on its own lattice, and HSE06's are single points on the r²SCAN+rVV10 structures. Energies, gaps and charges are taken on four k-points that include Γ, after a search for lower electronic states, which also tries spin in the main method, and in the others if the gap is narrow. A gap is between the last filled and the first empty level there, a defect's included. The smooth cutoff is centred at 570 eV, or 510 eV in HSE06. The cell's edges are free and its angles held. The polar phase's long axis is a, its polar and spacer layers alternate along b, and its polar axis is c. Space groups are those of the pure oxides. The starting state was tested for a plateau by relaxing its atoms further, towards 0.001 eV/Å, and then its cell if they moved, and any fall of over 0.5 meV per formula unit was kept. The reversed states and any minimum on a route weren't tested so. The cations are in one fixed quasi-random arrangement. Coordinations are Hoppe's effective ones, with their weighted bond lengths. The dopants' and vacancies' sites aren't searched again in the reversed state, so it can differ in energy. Uniform reversal is a climbing elastic band on which the rows of anions along c are held in step, as is the ions' net shift along a and b. The atoms are otherwise free. A barrier is its top over the starting state. That top wasn't tested for a second unstable direction, so a lower way may lie beside it. The polarisation is half the charge that a reversal moves along c, by Berry phases. Those phases, and the images' and the reversed state's energies, are at (¼, ¼, ¼). The steepest slope is the field along c at which the band's own path would run downhill throughout. Nothing is relaxed in a field, so it only estimates the intrinsic coercive field. Real films switch by nuclei and moving walls, at lower fields. The free path holds no atoms, and its barrier depends on the cell's size. It was searched with PET-MAD, on which its way between the saddles rests. The other methods have only the saddle that is highest in the main one.", "known_errors": ["The checks against measurements give mean differences, for r²SCAN+rVV10 unless another method is named. Our marks were set beforehand. A value's is in brackets, and changes between compositions or stresses have to be within 50% of their size, with 80% going the right way.", "The polarisation by the tetragonal route, against spontaneous ones inferred from Y-doped HfO2 films: 12% off on 3 values (mark 20%). This met our marks.", "That polarisation, against √3 times the remanent one of (111) HfO2 films with Ce, Y or Zr: 2.1 times as large on 5 values (mark 20%); the changes are 46% off; 2 of 2 go the right way. This missed our marks. A remanent value counts only the part of a film that is polar and switches.", "The steepest slope of a uniform reversal's energy against its polarisation, on the route where it's least, against the coercive fields along c of (111) HfO2 films with Ce, Y or Zr: 7.7 times as large on 5 values (mark 50%). This missed our marks. Films switch by nuclei and moving walls.", "Barriers have no measured values. Other dopants weren't checked, nor the effects of vacancies or strain.", "VASP's r²SCAN+rVV10 differs by 4% on 22 barriers (of 74 meV per formula unit on average).", "In undoped crystals, on 24 barriers (of 106 meV per formula unit on average), the differences from the RPA are 5% for r²SCAN+rVV10, 7% for r²SCAN, 5% for PBEsol, 9% for LDA and 12% for HSE06.", "The free path is searched twice, the second time harder, and the lower sound one is kept. ", "Our DFT code warns that the Berry phases' mesh is coarse, but 2×2×4 k-points changed 15 polarisations by 0.3% at most.", "Another quasi-random arrangement of the dopants changed 48 uniform barriers by 11% on average, and 37 meV per formula unit at most."], "doubts": ["Some of these results are doubtful; see the notes after them."], "starting_state": {"r²SCAN+rVV10": {"a_b_c_A": [5.305, 5.138, 5.162], "volume_per_cation_site_A3": 35.17, "by_element": {"Ce": {"coordination": 6.8, "bond_A": 2.274, "bader_charge_e": 2.41}, "Hf": {"coordination": 6.7, "bond_A": 2.14, "bader_charge_e": 2.73}, "O": {"coordination": 3.3, "bond_A": 2.164, "bader_charge_e": -1.32}}, "mean_anion_shifts_from_fluorite_A": {"tetragonal_along_a": 0.32, "polar_along_c": 0.238, "antipolar_along_c": 0.246}}, "gap_eV": {"r²SCAN+rVV10": 2.22, "HSE06": 3.76}}, "uniform_reversal": {"by the tetragonal structure": {"motion": "The threefold oxygens go back through their fluorite sites, and the same layers end polar.", "barrier_meV_per_formula_unit": {"r²SCAN+rVV10": 26.1, "r²SCAN": 29.9, "PBEsol": 20.2, "HSE06": 25.4}, "polarisation_uC_per_cm2": {"r²SCAN+rVV10": 41.4, "r²SCAN": 39.8, "PBEsol": 40.6, "LDA": 41.1}, "steepest_slope_as_a_field_there_and_back_MV_per_cm": {"r²SCAN+rVV10": [8.3, 6.9], "r²SCAN": [8.9, 7.8], "PBEsol": [7.2, 6.0], "LDA": [5.9, 5.5]}, "reversed_state's_energy_meV_per_formula_unit": {"r²SCAN+rVV10": -3.7, "r²SCAN": -4.0, "PBEsol": -3.3, "LDA": -3.1}, "r²SCAN+rVV10": {"tetragonal_minimum": "a distorted one, in which only 50% of the Hf and Zr that could have eight bonds keep them", "anions'_mean_travel_against_the_cations_A": 0.474, "effective_charge_of_an_anion_over_that_travel_e": -1.92, "images": {"charge_switched_uC_per_cm2": [0.0, 6.3, 14.2, 24.4, 31.6, 38.8, 45.7, 52.5, 58.8, 65.7, 71.8, 77.5, 82.9], "energy_meV_per_formula_unit": [0.0, 5.5, 19.3, 26.2, 23.9, 18.5, 14.8, 17.1, 18.8, 16.0, 8.0, -0.2, -3.7], "largest_force_left_eV_per_A": 0.04}}, "top": {"r²SCAN+rVV10": {"a_b_c_A": [5.275, 5.147, 5.162], "volume_per_cation_site_A3": 35.04, "by_element": {"Ce": {"coordination": 7.4, "bond_A": 2.3, "bader_charge_e": 2.41}, "Hf": {"coordination": 6.4, "bond_A": 2.134, "bader_charge_e": 2.73}, "O": {"coordination": 3.3, "bond_A": 2.169, "bader_charge_e": -1.33}}, "mean_anion_shifts_from_fluorite_A": {"tetragonal_along_a": 0.263, "polar_along_c": 0.091, "antipolar_along_c": 0.069}}, "gap_eV": {"r²SCAN+rVV10": 2.3, "HSE06": 3.8}}}, "with the layers changing roles": {"motion": "The spacer layers turn polar as the polar ones turn into spacers. Halfway is the Pbcn structure, or the tetragonal one where the antipolar shift vanishes.", "barrier_meV_per_formula_unit": {"r²SCAN+rVV10": 32.9, "r²SCAN": 33.6, "PBEsol": 24.3, "HSE06": 30.2}, "polarisation_uC_per_cm2": {"r²SCAN+rVV10": 42.5, "r²SCAN": 40.4, "PBEsol": 40.4}, "steepest_slope_as_a_field_there_and_back_MV_per_cm": {"r²SCAN+rVV10": [8.8, 5.8], "r²SCAN": [9.0, 6.2], "PBEsol": [7.4, 4.1]}, "reversed_state's_energy_meV_per_formula_unit": {"r²SCAN+rVV10": 14.3, "r²SCAN": 13.7, "PBEsol": 13.1}, "antipolar_shift_near_halfway_A": {"r²SCAN+rVV10": 0.01, "r²SCAN": 0.01, "PBEsol": 0.03}, "r²SCAN+rVV10": {"anions'_mean_travel_against_the_cations_A": 0.487, "effective_charge_of_an_anion_over_that_travel_e": -1.92, "images": {"charge_switched_uC_per_cm2": [0.0, 5.1, 12.1, 21.7, 23.6, 26.9, 36.3, 49.4, 61.9, 62.2, 64.1, 70.0, 75.1, 80.1, 85.1], "energy_meV_per_formula_unit": [0.0, 3.4, 15.8, 29.6, 30.6, 31.0, 27.5, 26.0, 32.9, 32.9, 32.8, 28.8, 22.5, 16.8, 14.3], "largest_force_left_eV_per_A": 0.07}}, "top": {"r²SCAN+rVV10": {"a_b_c_A": [5.278, 5.151, 5.159], "volume_per_cation_site_A3": 35.07, "by_element": {"Ce": {"coordination": 7.2, "bond_A": 2.29, "bader_charge_e": 2.41}, "Hf": {"coordination": 6.4, "bond_A": 2.135, "bader_charge_e": 2.73}, "O": {"coordination": 3.2, "bond_A": 2.167, "bader_charge_e": -1.33}}, "mean_anion_shifts_from_fluorite_A": {"tetragonal_along_a": 0.272, "polar_along_c": -0.109, "antipolar_along_c": 0.084}}, "gap_eV": {"r²SCAN+rVV10": 2.4, "HSE06": 3.91}}}, "across the cation planes": {"motion": "The threefold oxygens go on through a plane of cations, by the Pbcm structure. That moves charge the opposite way to the other two routes.", "barrier_meV_per_formula_unit": {"r²SCAN+rVV10": 149.1, "r²SCAN": 161.3, "PBEsol": 153.7, "LDA": 152.9, "HSE06": 179.7}, "polarisation_uC_per_cm2": {"r²SCAN+rVV10": 75.5, "r²SCAN": 76.5, "PBEsol": 76.7, "LDA": 78.4}, "steepest_slope_as_a_field_there_and_back_MV_per_cm": {"r²SCAN+rVV10": [14.4, 14.2], "r²SCAN": [15.3, 15.0], "PBEsol": [15.2, 14.8], "LDA": [15.4, 15.3]}, "reversed_state's_energy_meV_per_formula_unit": {"r²SCAN+rVV10": 1.4, "r²SCAN": 1.3, "PBEsol": 1.5, "LDA": 2.1}, "r²SCAN+rVV10": {"anions'_mean_travel_against_the_cations_A": 0.809, "effective_charge_of_an_anion_over_that_travel_e": -2.05, "images": {"charge_switched_uC_per_cm2": [0.0, 7.7, 18.3, 33.8, 53.5, 75.6, 96.8, 116.0, 132.0, 143.1, 151.0], "energy_meV_per_formula_unit": [0.0, 6.5, 31.4, 80.0, 128.8, 149.0, 131.3, 84.8, 35.2, 8.3, 1.4], "largest_force_left_eV_per_A": 0.08}}, "top": {"r²SCAN+rVV10": {"a_b_c_A": [5.323, 5.093, 5.078], "volume_per_cation_site_A3": 34.42, "by_element": {"Ce": {"coordination": 6.6, "bond_A": 2.282, "bader_charge_e": 2.4}, "Hf": {"coordination": 6.2, "bond_A": 2.12, "bader_charge_e": 2.71}, "O": {"coordination": 3.0, "bond_A": 2.139, "bader_charge_e": -1.32}}, "mean_anion_shifts_from_fluorite_A": {"tetragonal_along_a": 0.369, "polar_along_c": 0.633, "antipolar_along_c": 0.634}}, "gap_eV": {"r²SCAN+rVV10": 2.01, "HSE06": 3.5}}}}, "easiest_uniform_route": {"r²SCAN+rVV10": "by the tetragonal structure", "r²SCAN": "by the tetragonal structure", "PBEsol": "by the tetragonal structure", "HSE06": "by the tetragonal structure"}, "lowest_free_path_found": {"search": "PET-MAD relaxed 14 paths, towards 3 reversed states. The one that was kept, by its r²SCAN+rVV10 top, began as the route by the tetragonal structure, taken as a moving front. It has 2 high summits in PET-MAD, of which r²SCAN+rVV10 refined 1.", "barrier_meV_per_formula_unit": {"r²SCAN+rVV10": 19.2, "r²SCAN": 20.7, "PBEsol": 13.7, "LDA": 7.9, "HSE06": 19.8}, "r²SCAN+rVV10": {"barrier_eV_per_cell": 0.61, "barrier_over_the_lowest_uniform_one": 0.74, "rows_of_oxygen_at_the_top": {"under a fifth of the way": 1, "on their way": 7, "over four fifths of the way": 0}}, "top": {"r²SCAN+rVV10": {"a_b_c_A": [5.267, 5.151, 5.165], "volume_per_cation_site_A3": 35.03, "by_element": {"Ce": {"coordination": 7.5, "bond_A": 2.303, "bader_charge_e": 2.41}, "Hf": {"coordination": 6.5, "bond_A": 2.136, "bader_charge_e": 2.73}, "O": {"coordination": 3.3, "bond_A": 2.171, "bader_charge_e": -1.33}}, "mean_anion_shifts_from_fluorite_A": {"tetragonal_along_a": 0.258, "polar_along_c": 0.064, "antipolar_along_c": 0.05}}, "gap_eV": {"r²SCAN+rVV10": 2.3, "HSE06": 3.8}}}, "changes": {"from": "HfO2, stress-free", "the barrier to uniform reversal by the tetragonal structure, in meV per formula unit": {"r²SCAN+rVV10": -59.5, "r²SCAN": -54.7, "PBEsol": -59.6, "HSE06": -54.8, "methods_agree_on_the_sign": "yes"}, "the barrier to uniform reversal with the layers changing roles, in meV per formula unit": "Not compared, as the two cases' bands pass by different structures halfway.", "the barrier to uniform reversal across the cation planes, in meV per formula unit": {"r²SCAN+rVV10": -18.6, "r²SCAN": -20.7, "PBEsol": -16.8, "LDA": -13.3, "HSE06": -20.4, "methods_agree_on_the_sign": "yes"}, "the barrier on the lowest free path found, in meV per formula unit": {"r²SCAN+rVV10": -41.7, "r²SCAN": -44.7, "PBEsol": -46.3, "LDA": -51.8, "methods_agree_on_the_sign": "yes", "note": "The two paths lead to different reversed states, by different routes, which the methods can rank differently."}, "the polarisation that reverses by the tetragonal structure, in μC/cm²": {"r²SCAN+rVV10": -12.5, "r²SCAN": -12.4, "PBEsol": -13.8, "LDA": -15.8, "methods_agree_on_the_sign": "yes"}, "the polarisation that reverses across the cation planes, in μC/cm²": {"r²SCAN+rVV10": 7.3, "r²SCAN": 7.2, "PBEsol": 9.0, "LDA": 11.0, "methods_agree_on_the_sign": "yes"}}, "r²SCAN+rVV10_structure_at_the_top_by_the_tetragonal_structure": {"cell_A": [[10.55, 0.0, 0.0], [0.0, 10.293, 0.0], [0.0, 0.0, 10.325]], "fractional_positions": {"Ce": "0.0053 0.0057 0.0118; 0.2437 0.5027 0.2605; 0.4948 0.2401 0.2639; 0.4964 0.4998 0.5191; 0.4972 0.7572 0.7636; 0.7482 0.4942 0.2622; 0.7540 0.4954 0.7639; 0.7498 0.7530 0.0135", "Hf": "0.0102 0.0030 0.5025; 0.9950 0.2517 0.2565; 0.9892 0.2477 0.7488; 0.0078 0.5057 0.0046; 0.0011 0.5011 0.5082; 0.9947 0.7467 0.2599; 0.9934 0.7480 0.7528; 0.2429 0.0030 0.2562; 0.2338 0.0112 0.7567; 0.2579 0.2502 0.9994; 0.2532 0.2500 0.5099; 0.2348 0.5131 0.7581; 0.2610 0.7467 0.0116; 0.2557 0.7536 0.5108; 0.5073 0.0063 0.0083; 0.4914 0.0023 0.5180; 0.4926 0.2437 0.7643; 0.5025 0.4984 0.0110; 0.4980 0.7496 0.2619; 0.7452 0.9981 0.2650; 0.7531 0.9986 0.7519; 0.7515 0.2439 0.0116; 0.7535 0.2320 0.5096; 0.7560 0.7473 0.5069", "O": "0.1494 0.1409 0.1351; 0.0998 0.1330 0.3800; 0.1409 0.1390 0.6311; 0.1085 0.1466 0.8757; 0.0874 0.3907 0.1551; 0.1393 0.3819 0.4179; 0.0851 0.4008 0.6672; 0.1665 0.4017 0.9164; 0.1362 0.6414 0.1255; 0.1026 0.6363 0.3864; 0.1388 0.6413 0.6303; 0.1063 0.6360 0.8765; 0.0953 0.8924 0.1696; 0.1666 0.8970 0.4136; 0.0869 0.8967 0.6576; 0.1631 0.8886 0.9022; 0.3886 0.1006 0.1348; 0.3473 0.1155 0.3931; 0.3925 0.1277 0.6365; 0.3520 0.1164 0.8823; 0.3480 0.3602 0.1376; 0.3810 0.3669 0.3955; 0.3342 0.3691 0.6517; 0.4119 0.3592 0.9008; 0.3976 0.6185 0.1372; 0.3553 0.6336 0.3908; 0.3748 0.6266 0.6446; 0.3524 0.6126 0.8955; 0.3346 0.8505 0.1677; 0.4169 0.8649 0.4058; 0.3403 0.8831 0.6456; 0.4035 0.8654 0.9192; 0.6498 0.1220 0.1381; 0.6086 0.1031 0.3966; 0.6479 0.1373 0.6485; 0.5967 0.1423 0.8984; 0.5964 0.3788 0.1457; 0.6419 0.3569 0.4064; 0.5913 0.3809 0.6660; 0.6589 0.3861 0.9156; 0.6335 0.6293 0.1354; 0.6044 0.6211 0.3809; 0.6420 0.6370 0.6293; 0.6050 0.6242 0.8889; 0.5906 0.8836 0.1429; 0.6655 0.8579 0.3759; 0.6032 0.8942 0.6339; 0.6459 0.8968 0.8862; 0.8901 0.1298 0.1416; 0.8534 0.1146 0.3875; 0.8955 0.1095 0.6340; 0.8466 0.1308 0.8784; 0.8528 0.3693 0.1258; 0.8987 0.3689 0.3846; 0.8521 0.3562 0.6262; 0.9141 0.3728 0.8831; 0.8978 0.6232 0.1392; 0.8616 0.6232 0.3937; 0.8974 0.6198 0.6352; 0.8704 0.6247 0.8891; 0.8527 0.8750 0.1542; 0.9145 0.8653 0.4025; 0.8402 0.8583 0.6467; 0.8985 0.8760 0.8816"}}, "notes_on_the_results": {"doubts": ["In LDA, the reversed state of the route with the layers changing roles relaxed to a structure nearer to the tetragonal phase. It ended 0.30 Å rms from the pure tetragonal phase, with 1 atom over 0.7 Å from its sites, and 48% of the way to the polar phase."]}, "run_times": ["tighter r²SCAN+rVV10 relaxations of the phases in our DFT code, 11 runs (96 atoms): 62 to 353 s each on 8 vCPUs (AMD EPYC, Intel Xeon).", "one route's r²SCAN+rVV10 relaxations and elastic bands in our DFT code, with starts and steps from PET-MAD, 4 runs (96 atoms): 1,006 to 1,922 s each on 8 vCPUs (AMD EPYC).", "a search for paths with PET-MAD, and its r²SCAN+rVV10 saddles in our DFT code, 2 runs (96 atoms): 1,246 to 2,083 s each on 16 vCPUs (AMD EPYC).", "r²SCAN+rVV10 single points in our DFT code, with a search for lower electronic states and Bader charges (96 atoms): 1,602 s on 16 vCPUs (AMD EPYC).", "the phases, bands and saddle relaxed again in r²SCAN, in our DFT code, with steps from PET-MAD (96 atoms): 3,162 s on 8 vCPUs (AMD EPYC).", "tighter r²SCAN relaxations of the phases in our DFT code (96 atoms): 209 s on 8 vCPUs (AMD EPYC).", "r²SCAN single points in our DFT code, with a search for lower electronic states (96 atoms): 503 s on 16 vCPUs (AMD EPYC).", "the phases, bands and saddle relaxed again in PBEsol, in our DFT code, with steps from PET-MAD (96 atoms): 2,481 s on 8 vCPUs (AMD EPYC).", "tighter PBEsol relaxations of the phases in our DFT code (96 atoms): 144 s on 8 vCPUs (AMD EPYC).", "PBEsol single points in our DFT code, with a search for lower electronic states (96 atoms): 374 s on 16 vCPUs (AMD EPYC).", "the phases, bands and saddle relaxed again in LDA, in our DFT code, with steps from PET-MAD (96 atoms): 2,042 s on 8 vCPUs (AMD EPYC).", "tighter LDA relaxations of the phases in our DFT code (96 atoms): 395 s on 8 vCPUs (Intel Xeon).", "LDA single points in our DFT code, with a search for lower electronic states (96 atoms): 335 s on 16 vCPUs (AMD EPYC).", "HSE06 single points in our DFT code, with a search for lower electronic states (96 atoms): 125 s on one H200.", "r²SCAN+rVV10 single points in our DFT code, with a search for lower electronic states and Berry phases (96 atoms): 1,213 s on 16 vCPUs (AMD EPYC).", "r²SCAN single points in our DFT code, with a search for lower electronic states and Berry phases (96 atoms): 2,330 s on 16 vCPUs (Intel Xeon).", "PBEsol single points in our DFT code, with a search for lower electronic states and Berry phases (96 atoms): 1,186 s on 16 vCPUs (AMD EPYC).", "LDA single points in our DFT code, with a search for lower electronic states and Berry phases (96 atoms): 665 s on 16 vCPUs (AMD EPYC).", "r²SCAN+rVV10 single points in our DFT code, with a search for lower electronic states, 2 runs (96 atoms): 186 to 188 s each on 16 vCPUs (AMD EPYC, Intel Xeon)."]}